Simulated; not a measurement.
{"formula": "C5H6AgClN4O6", "space_group": "P-1", "property": "band gap", "method": {"name": "HSE06, without phonons or spin–orbit coupling, but for the values that name the coupling", "program": "dft", "known_error": ""}, "notes": ["HSE06's band edges were sought on its k-mesh, at points where the ground state's bands lie at or near their edges, and where its own levels pointed to a narrower gap. So a place that symmetry doesn't fix is usually taken from those bands, and is only rough.", "Coordinates of k are in the reciprocal axes of the conventional cell."], "caution": "The crystal's structure or ground state is in some doubt; see the notes after the results.", "values": {"band_gap_eV": 3.99, "gap_type": "indirect", "valence_top_at": "Γ", "conduction_bottom_at": "zone-boundary point k = (0.5, 0.5, 0.5)", "least_direct_gap_eV": 4.1, "least_direct_gap_at": "near k = (0.29, 0.34, 0.36)", "band_gap_with_spin_orbit_eV": 3.97}, "structure": {"cell": {"a": 5.426, "b": 8.647, "c": 11.098, "alpha": 73.46, "beta": 82.61, "gamma": 73.62}, "sites": [["Ag", "2i", 0.2051, 0.0423, 0.407], ["C", "2i", 0.0355, 0.2362, 0.6076], ["C", "2i", 0.071, 0.5934, 0.249], ["C", "2i", 0.2567, 0.6731, 0.1954], ["C", "2i", 0.2868, 0.8028, 0.2426], ["C", "2i", 0.3372, 0.3324, 0.5], ["O", "2i", 0.159, 0.9118, 0.8906], ["O", "2i", 0.0845, 0.7123, 0.801], ["O", "2i", 0.2536, 0.2189, 0.9725], ["O", "2i", 0.3674, 0.8761, 0.6944], ["O", "2i", 0.5107, 0.3329, 0.1169], ["O", "2i", 0.4528, 0.8894, 0.1942], ["N", "2i", 0.0754, 0.3578, 0.6532], ["N", "2i", 0.144, 0.8446, 0.3419], ["N", "2i", 0.2011, 0.219, 0.5095], ["N", "2i", 0.269, 0.4209, 0.5837], ["H", "2i", 0.0294, 0.4948, 0.2198], ["H", "2i", 0.1274, 0.1582, 0.0151], ["H", "2i", 0.3229, 0.2484, 0.0371], ["H", "2i", 0.3776, 0.638, 0.1172], ["H", "2i", 0.4337, 0.1495, 0.8795], ["H", "2i", 0.4906, 0.3504, 0.4295], ["Cl", "2i", 0.2752, 0.7919, 0.817]], "relaxed_in": "r²SCAN+rVV10", "starting_structure": "a measured one from the Crystallography Open Database"}, "ground_state": {"method": "r²SCAN+rVV10", "program": "dft", "energy_above_hull_meV_per_atom": 538, "band_gap_eV": 2.8, "magnetic_order": "none"}, "notes_on_the_results": {"notes": ["The gap with spin–orbit coupling is HSE06's, less the 0.02 eV that the coupling takes from the gap in r²SCAN on this structure.", "The remaining notes are on the crystal's structure and ground state.", "The crystal's relaxation moved far from the starting structure.", "Its volume ends 6% smaller than in the measured structure from which it began. The calculation leaves out thermal and zero-point expansion."]}, "run_times": {"this_property": ["HSE06 single point with band energies (46 atoms, 24 k-points, bands at 5 k-points): 60 s on 32 vCPUs (Intel Xeon).", "r²SCAN single point, 2 runs (46 atoms): 7 s (24 k-points) and 16 s (105 k-points) on 16 vCPUs (AMD EPYC).", "r²SCAN single point with band energies, 2 runs (46 atoms, 24 k-points): 16 s (bands at 60 k-points) and 30 s (bands at 110 k-points) on 16 vCPUs (AMD EPYC).", "r²SCAN+SOC single point with band energies (46 atoms, 24 k-points, with a search for the band edges over many further k-points): 36 s on 16 vCPUs (AMD EPYC).", "Together these used 60 vCPU-minutes.", "Of these, the runs added for a study of the band edges with spin–orbit coupling (methods run: r²SCAN, r²SCAN+SOC) used 28 vCPU-minutes.", "A calculation may also rest on runs that weren't added for it."]}}